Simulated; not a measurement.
{"formula": "RhPd6Ag", "space_group": "P4/mmm", "property": "magnetic ground state among collinear orders", "method": {"name": "r²SCAN", "program": "dft", "known_error": "On metals with no moment on V to Ni or in an f shell in our tests, it told rightly whether a magnet has a net moment or is an antiferromagnet in 4 of 7, gave moments to 7 of 18 that have no magnetic order, and made weak magnets' moments several times too large. Its competing phases and elements may have used any of our builds. Put on one zero, their energies agreed within 0.13 meV per atom in nine of ten, but about one magnetic run in fifty ended in another state."}, "notes": ["The moments are spins alone, and a site's is that within a sphere whose radius is about 0.4 of its atom's shortest bond.", "A label such as Pd1 counts that element's sites, in the structure's order.", "r²SCAN can give a metal moments that are too large, or that the real one lacks, and can choose the wrong order."], "caution": "Some of these results are doubtful; see the notes after them.", "values": {"magnetic_order": "ferromagnetic", "kind_of_order_is_decided_in_this_method": true, "net_moment_μB_per_formula_unit": 3.5, "magnetisation_T": 0.34, "site_moments_μB": {"Rh": 1.34, "Pd1": 0.46, "Pd2": 0.27, "Pd3": 0.4}, "spin_polarisation_at_fermi_level_percent": -71, "list_of_orders": [{"order": "parallel spins", "energy_meV_per_magnetic_atom": 0}, {"order": "spins opposed in none of the Rh–Rh pairs at 3.93 Å and half at 7.85 Å", "energy_meV_per_magnetic_atom": 12.6}, {"order": "spins opposed in none of the Rh–Rh pairs at 3.93 Å and all at 7.85 Å", "energy_meV_per_magnetic_atom": 40}, {"order": "spins opposed in half of the Rh–Rh pairs at 3.93 Å and none at 7.85 Å (0.9 μB on Rh and no moment on Pd)", "energy_meV_per_magnetic_atom": 155}]}, "structure": {"cell": {"a": 3.926, "c": 7.85}, "sites": [["Rh", "1a", 0, 0, 0], ["Pd", "1c", 0.5, 0.5, 0], ["Pd", "1d", 0.5, 0.5, 0.5], ["Pd", "4i", 0, 0.5, 0.2434], ["Ag", "1b", 0, 0, 0.5]], "relaxed_in": "r²SCAN", "starting_structure": "a calculated one from the Alexandria database"}, "ground_state": {"method": "r²SCAN", "program": "dft", "energy_above_hull_meV_per_atom": 38}, "notes_on_the_results": {"notes": ["By their coarse meshes of k-points, the list's energies can be several meV off.", "The polarisation is averaged over about 0.1 eV, and is negative since it favours the minority spin.", "This is the lowest state found from 13 collinear starts. The list's distances and energies, per Rh, are from rougher runs with fewer k-points, on the structure relaxed from parallel spins. With the two compared states relaxed and with the full k-points, the best other state of short period (spins opposed in none of the pairs at 3.93 Å and all at 7.85 Å) lies 51 meV per Rh higher. An order that turns over less often, as with two layers up and two down, or unevenly, as with one spin in four, lies closer to parallel spins, at +25 meV per Rh with the full k-points, but isn't counted as the best other state. The list leaves out further states, from +156 up.", "The ground state leaves out spin–orbit coupling, which is strong on Rh, and can change or remove the moments, and with them the order and any gap."]}}